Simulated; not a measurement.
{"series": "N on S in 2H-MoS₂", "what_changes": "the dopant's concentration, and with it the shape of its ordered array", "about": "These values are gathered from the members' own records, and the series may have further members that aren't given here. A pair of members is compared in the methods that have both. The methods disagree on it if two put it in opposite orders, each by more than any stated margin, and it's otherwise too close to tell if one is within that margin. Signs are counted likewise. A percentage is null where the mean size is within the margin. Agreement between methods doesn't show that they're right.", "quantities": [{"quantity": "free electrons for each dopant, with holes negative", "methods_and_checks": ["Plane-wave PAW calculations in VASP 6.6.1 (our patched build) of ordered supercells with the undoped lattice, on r²SCAN's structures (with rVV10 in a layered host), with no spin–orbit coupling. Our own script unfolds their bands onto the host's."], "members": [{"member": "1% of the S sites (3.7×10²⁰ cm⁻³)", "note": "In TASK the undoped host has a valley further into the gap than the edge that is followed. In TASK it mixes so much with the band that its mass is rough.", "r²SCAN": -1.0, "TASK": -1.0, "LAK": -1.0}, {"member": "1.56% of the S sites (5.8×10²⁰ cm⁻³)", "note": "In TASK the undoped host has a valley further into the gap than the edge that is followed. In r²SCAN, TASK and LAK it mixes so much with the band that its mass is rough.", "r²SCAN": -1.0, "TASK": -1.0, "LAK": -1.0}, {"member": "2.08% of the S sites (7.7×10²⁰ cm⁻³)", "note": "In HSE06 its carriers are neither clearly free nor clearly bound. In HSE06 a band edge isn't well defined. In TASK the undoped host has a valley further into the gap than the edge that is followed. In r²SCAN, TASK and LAK it mixes so much with the band that its mass is rough.", "r²SCAN": -1.0, "TASK": -1.0, "LAK": -1.0}, {"member": "6.25% of the S sites (2.3×10²¹ cm⁻³)", "note": "In HSE06, r²SCAN, TASK and LAK its carriers are neither clearly free nor clearly bound. In HSE06, r²SCAN, TASK and LAK a band edge isn't well defined. In TASK the undoped host has a valley further into the gap than the edge that is followed."}], "agreement": {"margin": 0.15, "all methods": {"on_each_member's_sign": {"agree": 3, "disagree": 0}, "on_each_pair's_order": {"agree": 0, "disagree": 0, "too_close_to_tell": 3}}, "TASK against r²SCAN": {"on_each_member's_sign": {"agree": 3, "disagree": 0}, "on_each_pair's_order": {"agree": 0, "disagree": 0, "too_close_to_tell": 3}, "mean_difference": 0.0, "mean_absolute_difference_as_percent_of_the_mean_size": 0.0, "mean_absolute_difference_in_changes_between_members_as_percent_of_their_mean_size": null}, "LAK against r²SCAN": {"on_each_member's_sign": {"agree": 3, "disagree": 0}, "on_each_pair's_order": {"agree": 0, "disagree": 0, "too_close_to_tell": 3}, "mean_difference": 0.0, "mean_absolute_difference_as_percent_of_the_mean_size": 0.0, "mean_absolute_difference_in_changes_between_members_as_percent_of_their_mean_size": null}}}, {"quantity": "the change in the gap between the host's band edges, at the undoped lattice, in eV", "methods_and_checks": ["Plane-wave PAW calculations in VASP 6.6.1 (our patched build) of ordered supercells with the undoped lattice, on r²SCAN's structures (with rVV10 in a layered host), with no spin–orbit coupling. Our own script unfolds their bands onto the host's. None of these functionals has the carriers' dynamical screening, which narrows a real doped crystal's gap, and only the hybrid has part of their exchange. The gap's narrowing by carriers missed our check: for Si in β-Ga₂O₃ and Zn in GaAs, HSE06 gave only about 12% of that inferred from measurements, and the meta-GGAs about 5%. It missed our check on the differences between one host's dopants. The array's shape matters. For 147 dopants in two shapes of cell, scaled to one concentration, r²SCAN's change of gap differed by a median of 0.012 eV (28% of it), and for one in ten by over 0.04 eV, or more than its own size. The edges are the host's own, at Γ and at 0.53 of the way from Γ to K, and each is the mean of any states that the dopant splits, at one k-point of the cell. Its own states, a split-off one or another valley may lie further into the gap."], "members": [{"member": "1% of the S sites (3.7×10²⁰ cm⁻³)", "note": "In TASK the undoped host has a valley further into the gap than the edge that is followed. In TASK it mixes so much with the band that its mass is rough.", "r²SCAN": -0.07, "TASK": -0.079, "LAK": -0.072}, {"member": "1.56% of the S sites (5.8×10²⁰ cm⁻³)", "note": "In TASK the undoped host has a valley further into the gap than the edge that is followed. In r²SCAN, TASK and LAK it mixes so much with the band that its mass is rough.", "r²SCAN": -0.087, "TASK": -0.099, "LAK": -0.09}, {"member": "2.08% of the S sites (7.7×10²⁰ cm⁻³)", "note": "In HSE06 its carriers are neither clearly free nor clearly bound. In HSE06 a band edge isn't well defined. In TASK the undoped host has a valley further into the gap than the edge that is followed. In r²SCAN, TASK and LAK it mixes so much with the band that its mass is rough.", "r²SCAN": -0.103, "TASK": -0.122, "LAK": -0.107}, {"member": "6.25% of the S sites (2.3×10²¹ cm⁻³)", "note": "In HSE06, r²SCAN, TASK and LAK its carriers are neither clearly free nor clearly bound. In HSE06, r²SCAN, TASK and LAK a band edge isn't well defined. In TASK the undoped host has a valley further into the gap than the edge that is followed."}], "agreement": {"margin": 0.01, "all methods": {"on_each_member's_sign": {"agree": 3, "disagree": 0}, "on_each_pair's_order": {"agree": 3, "disagree": 0}}, "TASK against r²SCAN": {"on_each_member's_sign": {"agree": 3, "disagree": 0}, "on_each_pair's_order": {"agree": 3, "disagree": 0}, "mean_difference": -0.0133, "mean_absolute_difference_as_percent_of_the_mean_size": 15.4, "mean_absolute_difference_in_changes_between_members_as_percent_of_their_mean_size": 30.3}, "LAK against r²SCAN": {"on_each_member's_sign": {"agree": 3, "disagree": 0}, "on_each_pair's_order": {"agree": 3, "disagree": 0}, "mean_difference": -0.003, "mean_absolute_difference_as_percent_of_the_mean_size": 3.5, "mean_absolute_difference_in_changes_between_members_as_percent_of_their_mean_size": 6.1}}}, {"quantity": "the change in the gap once the lattice is free, in eV", "methods_and_checks": ["Plane-wave PAW calculations in VASP 6.6.1 (our patched build) of ordered supercells with the undoped lattice, on r²SCAN's structures (with rVV10 in a layered host), with no spin–orbit coupling. Our own script unfolds their bands onto the host's. None of these functionals has the carriers' dynamical screening, which narrows a real doped crystal's gap, and only the hybrid has part of their exchange. The gap's narrowing by carriers missed our check: for Si in β-Ga₂O₃ and Zn in GaAs, HSE06 gave only about 12% of that inferred from measurements, and the meta-GGAs about 5%. It missed our check on the differences between one host's dopants. The array's shape matters. For 147 dopants in two shapes of cell, scaled to one concentration, r²SCAN's change of gap differed by a median of 0.012 eV (28% of it), and for one in ten by over 0.04 eV, or more than its own size. The edges are the host's own, at Γ and at 0.53 of the way from Γ to K, and each is the mean of any states that the dopant splits, at one k-point of the cell. Its own states, a split-off one or another valley may lie further into the gap. To that is added the undoped host's change of gap, in r²SCAN+rVV10, under the strain that would free the doped cell."], "members": [{"member": "1% of the S sites (3.7×10²⁰ cm⁻³)", "note": "In TASK the undoped host has a valley further into the gap than the edge that is followed. In TASK it mixes so much with the band that its mass is rough.", "r²SCAN": -0.084, "TASK": -0.093, "LAK": -0.086}, {"member": "1.56% of the S sites (5.8×10²⁰ cm⁻³)", "note": "In TASK the undoped host has a valley further into the gap than the edge that is followed. In r²SCAN, TASK and LAK it mixes so much with the band that its mass is rough.", "r²SCAN": -0.107, "TASK": -0.12, "LAK": -0.11}, {"member": "2.08% of the S sites (7.7×10²⁰ cm⁻³)", "note": "In HSE06 its carriers are neither clearly free nor clearly bound. In HSE06 a band edge isn't well defined. In TASK the undoped host has a valley further into the gap than the edge that is followed. In r²SCAN, TASK and LAK it mixes so much with the band that its mass is rough.", "r²SCAN": -0.127, "TASK": -0.146, "LAK": -0.132}, {"member": "6.25% of the S sites (2.3×10²¹ cm⁻³)", "note": "In HSE06, r²SCAN, TASK and LAK its carriers are neither clearly free nor clearly bound. In HSE06, r²SCAN, TASK and LAK a band edge isn't well defined. In TASK the undoped host has a valley further into the gap than the edge that is followed."}], "agreement": {"margin": 0.01, "all methods": {"on_each_member's_sign": {"agree": 3, "disagree": 0}, "on_each_pair's_order": {"agree": 3, "disagree": 0}}, "TASK against r²SCAN": {"on_each_member's_sign": {"agree": 3, "disagree": 0}, "on_each_pair's_order": {"agree": 3, "disagree": 0}, "mean_difference": -0.0137, "mean_absolute_difference_as_percent_of_the_mean_size": 12.9, "mean_absolute_difference_in_changes_between_members_as_percent_of_their_mean_size": 23.3}, "LAK against r²SCAN": {"on_each_member's_sign": {"agree": 3, "disagree": 0}, "on_each_pair's_order": {"agree": 3, "disagree": 0}, "mean_difference": -0.00333, "mean_absolute_difference_as_percent_of_the_mean_size": 3.1, "mean_absolute_difference_in_changes_between_members_as_percent_of_their_mean_size": 7.0}}}, {"quantity": "the Fermi level's depth into the valence band, in eV", "methods_and_checks": ["Plane-wave PAW calculations in VASP 6.6.1 (our patched build) of ordered supercells with the undoped lattice, on r²SCAN's structures (with rVV10 in a layered host), with no spin–orbit coupling. Our own script unfolds their bands onto the host's. The rise of the absorption edge, or of the Fermi level over the valence edge, missed our check: for 10 donors in oxides and GaN, HSE06's was always above the measured one, by a median of 0.24 eV, or 82%, and the meta-GGAs' by 0.23 to 0.29 eV. It had the right order in 39 of the 41 pairs of one lab's samples that differ by over 0.05 eV. Between two shapes of cell, for 120 donors and acceptors in r²SCAN, the dopant's effect on the Fermi level differed by a median of 0.006 eV (2% of its depth), and for one in ten by over 0.04 eV (9%). Its effect on the mass differed by under 4% of the mass for nine in ten. "], "members": [{"member": "1% of the S sites (3.7×10²⁰ cm⁻³)", "note": "In TASK the undoped host has a valley further into the gap than the edge that is followed. In TASK it mixes so much with the band that its mass is rough.", "TASK": 0.177}, {"member": "1.56% of the S sites (5.8×10²⁰ cm⁻³)", "note": "In TASK the undoped host has a valley further into the gap than the edge that is followed. In r²SCAN, TASK and LAK it mixes so much with the band that its mass is rough.", "r²SCAN": 0.231, "TASK": 0.243, "LAK": 0.236}, {"member": "2.08% of the S sites (7.7×10²⁰ cm⁻³)", "note": "In HSE06 its carriers are neither clearly free nor clearly bound. In HSE06 a band edge isn't well defined. In TASK the undoped host has a valley further into the gap than the edge that is followed. In r²SCAN, TASK and LAK it mixes so much with the band that its mass is rough.", "r²SCAN": 0.307, "TASK": 0.328, "LAK": 0.314}], "agreement": {"margin": 0.03, "all methods": {"on_each_member's_sign": {"agree": 2, "disagree": 0}, "on_each_pair's_order": {"agree": 1, "disagree": 0}}, "r²SCAN against TASK": {"on_each_member's_sign": {"agree": 2, "disagree": 0}, "on_each_pair's_order": {"agree": 1, "disagree": 0}, "mean_difference": -0.0165, "mean_absolute_difference_as_percent_of_the_mean_size": 5.8, "mean_absolute_difference_in_changes_between_members_as_percent_of_their_mean_size": 10.6}, "LAK against TASK": {"on_each_member's_sign": {"agree": 2, "disagree": 0}, "on_each_pair's_order": {"agree": 1, "disagree": 0}, "mean_difference": -0.0105, "mean_absolute_difference_as_percent_of_the_mean_size": 3.7, "mean_absolute_difference_in_changes_between_members_as_percent_of_their_mean_size": 8.2}}}, {"quantity": "the holes' optical mass, in free electron masses", "methods_and_checks": ["Plane-wave PAW calculations in VASP 6.6.1 (our patched build) of ordered supercells with the undoped lattice, on r²SCAN's structures (with rVV10 in a layered host), with no spin–orbit coupling. Our own script unfolds their bands onto the host's. The masses missed our check against measured plasma energies: for 10 pairs of host and dopant, HSE06's median error was 32%, and the meta-GGAs' 19 to 34%. In HSE06, Mo in In₂O₃ got no mass, and counts as a miss. P in Ge was within 1%, Sn in In₂O₃ about 10% too light, C in GaAs 45% too heavy, and Nb in SrTiO₃ 65% too light. Two labs' masses for Al in ZnO themselves differ by a factor of 1.8. Between two shapes of cell, for 120 donors and acceptors in r²SCAN, the dopant's effect on the Fermi level differed by a median of 0.006 eV (2% of its depth), and for one in ten by over 0.04 eV (9%). Its effect on the mass differed by under 4% of the mass for nine in ten."], "members": [{"member": "1% of the S sites (3.7×10²⁰ cm⁻³)", "note": "In TASK the undoped host has a valley further into the gap than the edge that is followed. In TASK it mixes so much with the band that its mass is rough.", "TASK": 0.899}, {"member": "1.56% of the S sites (5.8×10²⁰ cm⁻³)", "note": "In TASK the undoped host has a valley further into the gap than the edge that is followed. In r²SCAN, TASK and LAK it mixes so much with the band that its mass is rough.", "r²SCAN": 1.0, "TASK": 0.938, "LAK": 0.977}, {"member": "2.08% of the S sites (7.7×10²⁰ cm⁻³)", "note": "In HSE06 its carriers are neither clearly free nor clearly bound. In HSE06 a band edge isn't well defined. In TASK the undoped host has a valley further into the gap than the edge that is followed. In r²SCAN, TASK and LAK it mixes so much with the band that its mass is rough.", "r²SCAN": 0.977, "TASK": 0.911, "LAK": 0.959}], "agreement": {"margin": 0.08, "all methods": {"on_each_member's_sign": {"agree": 2, "disagree": 0}, "on_each_pair's_order": {"agree": 0, "disagree": 0, "too_close_to_tell": 1}}, "r²SCAN against TASK": {"on_each_member's_sign": {"agree": 2, "disagree": 0}, "on_each_pair's_order": {"agree": 0, "disagree": 0, "too_close_to_tell": 1}, "mean_difference": 0.064, "mean_absolute_difference_as_percent_of_the_mean_size": 6.9, "mean_absolute_difference_in_changes_between_members_as_percent_of_their_mean_size": null}, "LAK against TASK": {"on_each_member's_sign": {"agree": 2, "disagree": 0}, "on_each_pair's_order": {"agree": 0, "disagree": 0, "too_close_to_tell": 1}, "mean_difference": 0.0435, "mean_absolute_difference_as_percent_of_the_mean_size": 4.7, "mean_absolute_difference_in_changes_between_members_as_percent_of_their_mean_size": null}}}, {"quantity": "the holes' optical mass over that of the undoped host's rigid bands with as many, less one, in %", "methods_and_checks": ["Plane-wave PAW calculations in VASP 6.6.1 (our patched build) of ordered supercells with the undoped lattice, on r²SCAN's structures (with rVV10 in a layered host), with no spin–orbit coupling. Our own script unfolds their bands onto the host's. Between two shapes of cell, for 120 donors and acceptors in r²SCAN, the dopant's effect on the Fermi level differed by a median of 0.006 eV (2% of its depth), and for one in ten by over 0.04 eV (9%). Its effect on the mass differed by under 4% of the mass for nine in ten."], "members": [{"member": "1% of the S sites (3.7×10²⁰ cm⁻³)", "note": "In TASK the undoped host has a valley further into the gap than the edge that is followed. In TASK it mixes so much with the band that its mass is rough.", "TASK": 21.0}, {"member": "1.56% of the S sites (5.8×10²⁰ cm⁻³)", "note": "In TASK the undoped host has a valley further into the gap than the edge that is followed. In r²SCAN, TASK and LAK it mixes so much with the band that its mass is rough.", "r²SCAN": 23.0, "TASK": 19.0, "LAK": 21.0}, {"member": "2.08% of the S sites (7.7×10²⁰ cm⁻³)", "note": "In HSE06 its carriers are neither clearly free nor clearly bound. In HSE06 a band edge isn't well defined. In TASK the undoped host has a valley further into the gap than the edge that is followed. In r²SCAN, TASK and LAK it mixes so much with the band that its mass is rough.", "r²SCAN": 16.0, "TASK": 13.0, "LAK": 15.0}], "agreement": {"margin": 8.0, "all methods": {"on_each_member's_sign": {"agree": 2, "disagree": 0}, "on_each_pair's_order": {"agree": 0, "disagree": 0, "too_close_to_tell": 1}}, "r²SCAN against TASK": {"on_each_member's_sign": {"agree": 2, "disagree": 0}, "on_each_pair's_order": {"agree": 0, "disagree": 0, "too_close_to_tell": 1}, "mean_difference": 3.5, "mean_absolute_difference_as_percent_of_the_mean_size": 21.9, "mean_absolute_difference_in_changes_between_members_as_percent_of_their_mean_size": null}, "LAK against TASK": {"on_each_member's_sign": {"agree": 2, "disagree": 0}, "on_each_pair's_order": {"agree": 0, "disagree": 0, "too_close_to_tell": 1}, "mean_difference": 2.0, "mean_absolute_difference_as_percent_of_the_mean_size": 12.5, "mean_absolute_difference_in_changes_between_members_as_percent_of_their_mean_size": null}}}, {"quantity": "the lattice's mean linear strain over the dopants' density, in Å³", "methods_and_checks": ["r²SCAN+rVV10 in VASP 6.6.1 (our patched build): the stress of an ordered supercell, relaxed at the undoped lattice, over the host's stiffness. Against measured lattices, for 17 dopants in Si, Ge, diamond, GaAs, GaSb and two oxides, the median error in the strain over the dopants' density was 0.25 Å³, or 9%, with every sign right, which passed our check. In those oxides, Nb's in SrTiO₃ was 1% too large, and Sn's in In₂O₃ 37% too small. It has no layered host."], "members": [{"member": "1% of the S sites (3.7×10²⁰ cm⁻³)", "note": "In TASK the undoped host has a valley further into the gap than the edge that is followed. In TASK it mixes so much with the band that its mass is rough.", "r²SCAN+rVV10": -3.33}, {"member": "1.56% of the S sites (5.8×10²⁰ cm⁻³)", "note": "In TASK the undoped host has a valley further into the gap than the edge that is followed. In r²SCAN, TASK and LAK it mixes so much with the band that its mass is rough.", "r²SCAN+rVV10": -3.22}, {"member": "2.08% of the S sites (7.7×10²⁰ cm⁻³)", "note": "In HSE06 its carriers are neither clearly free nor clearly bound. In HSE06 a band edge isn't well defined. In TASK the undoped host has a valley further into the gap than the edge that is followed. In r²SCAN, TASK and LAK it mixes so much with the band that its mass is rough.", "r²SCAN+rVV10": -3.03}, {"member": "6.25% of the S sites (2.3×10²¹ cm⁻³)", "note": "In HSE06, r²SCAN, TASK and LAK its carriers are neither clearly free nor clearly bound. In HSE06, r²SCAN, TASK and LAK a band edge isn't well defined. In TASK the undoped host has a valley further into the gap than the edge that is followed.", "r²SCAN+rVV10": -1.8}]}, {"quantity": "the strain across c over the dopants' density, in Å³", "methods_and_checks": ["r²SCAN+rVV10 in VASP 6.6.1 (our patched build): the stress of an ordered supercell, relaxed at the undoped lattice, over the host's stiffness. Against measured lattices, for 17 dopants in Si, Ge, diamond, GaAs, GaSb and two oxides, the median error in the strain over the dopants' density was 0.25 Å³, or 9%, with every sign right, which passed our check. In those oxides, Nb's in SrTiO₃ was 1% too large, and Sn's in In₂O₃ 37% too small. It has no layered host."], "members": [{"member": "1% of the S sites (3.7×10²⁰ cm⁻³)", "note": "In TASK the undoped host has a valley further into the gap than the edge that is followed. In TASK it mixes so much with the band that its mass is rough.", "r²SCAN+rVV10": -1.26}, {"member": "1.56% of the S sites (5.8×10²⁰ cm⁻³)", "note": "In TASK the undoped host has a valley further into the gap than the edge that is followed. In r²SCAN, TASK and LAK it mixes so much with the band that its mass is rough.", "r²SCAN+rVV10": -1.28}, {"member": "2.08% of the S sites (7.7×10²⁰ cm⁻³)", "note": "In HSE06 its carriers are neither clearly free nor clearly bound. In HSE06 a band edge isn't well defined. In TASK the undoped host has a valley further into the gap than the edge that is followed. In r²SCAN, TASK and LAK it mixes so much with the band that its mass is rough.", "r²SCAN+rVV10": -1.36}, {"member": "6.25% of the S sites (2.3×10²¹ cm⁻³)", "note": "In HSE06, r²SCAN, TASK and LAK its carriers are neither clearly free nor clearly bound. In HSE06, r²SCAN, TASK and LAK a band edge isn't well defined. In TASK the undoped host has a valley further into the gap than the edge that is followed.", "r²SCAN+rVV10": -1.88}]}, {"quantity": "the strain along c over the dopants' density, in Å³", "methods_and_checks": ["r²SCAN+rVV10 in VASP 6.6.1 (our patched build): the stress of an ordered supercell, relaxed at the undoped lattice, over the host's stiffness. Against measured lattices, for 17 dopants in Si, Ge, diamond, GaAs, GaSb and two oxides, the median error in the strain over the dopants' density was 0.25 Å³, or 9%, with every sign right, which passed our check. In those oxides, Nb's in SrTiO₃ was 1% too large, and Sn's in In₂O₃ 37% too small. It has no layered host."], "members": [{"member": "1% of the S sites (3.7×10²⁰ cm⁻³)", "note": "In TASK the undoped host has a valley further into the gap than the edge that is followed. In TASK it mixes so much with the band that its mass is rough.", "r²SCAN+rVV10": -7.48}, {"member": "1.56% of the S sites (5.8×10²⁰ cm⁻³)", "note": "In TASK the undoped host has a valley further into the gap than the edge that is followed. In r²SCAN, TASK and LAK it mixes so much with the band that its mass is rough.", "r²SCAN+rVV10": -7.1}, {"member": "2.08% of the S sites (7.7×10²⁰ cm⁻³)", "note": "In HSE06 its carriers are neither clearly free nor clearly bound. In HSE06 a band edge isn't well defined. In TASK the undoped host has a valley further into the gap than the edge that is followed. In r²SCAN, TASK and LAK it mixes so much with the band that its mass is rough.", "r²SCAN+rVV10": -6.37}, {"member": "6.25% of the S sites (2.3×10²¹ cm⁻³)", "note": "In HSE06, r²SCAN, TASK and LAK its carriers are neither clearly free nor clearly bound. In HSE06, r²SCAN, TASK and LAK a band edge isn't well defined. In TASK the undoped host has a valley further into the gap than the edge that is followed.", "r²SCAN+rVV10": -1.64}]}]}